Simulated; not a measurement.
{"formula": "Sc4Co4Ge7", "space_group": "I4/mmm", "property": "altermagnetism and spin splitting", "method": {"name": "r²SCAN", "program": "dft", "known_error": "Its classing of a given order agreed with a second analysis for all 137 antiferromagnets in our tests, so it is as sure as the calculated order and structure."}, "caution": "The crystal's structure or ground state is in some doubt; see the notes after the results.", "structure": {"cell": {"a": 13.186, "c": 5.206}, "sites": [["Sc", "8h", 0.3597, 0.3597, 0], ["Sc", "8i", 0.1961, 0, 0], ["Co", "16k", 0.1479, 0.6479, 0.25], ["Ge", "4e", 0, 0, 0.25], ["Ge", "8h", 0.2064, 0.2064, 0], ["Ge", "8i", 0.4065, 0, 0], ["Ge", "8j", 0.2096, 0.5, 0]], "relaxed_in": "r²SCAN", "starting_structure": "a calculated one from the Materials Project"}, "values": {"is_altermagnet": false, "largest_spin_moment_within_a_sphere_μB": 0.77, "best_other_order_less_best_altermagnet_meV_per_magnetic_atom": -8.5}, "ground_state": {"method": "r²SCAN", "program": "dft", "energy_above_hull_meV_per_atom": 0, "magnetic_order": "antiferromagnetic"}, "notes_on_the_results": {"notes": ["In the calculated order, spins are opposed in all of the Co–Co pairs at 2.60 Å. The real crystal's pattern can be another.", "It isn't an altermagnet, since an inversion takes one spin's atoms to the other's, which makes the two spins' bands the same at every k-point. Of the orders that were searched, the best altermagnet lies 8.5 meV per Co higher. That compares the best order of each sort on the structure and k-points of the search's rougher runs, and so leaves out what each gains by relaxing.", "The remaining notes are on the crystal's structure and ground state.", "DFT often gives a metal weak moments that the real one lacks, so this one's may not be real."]}}